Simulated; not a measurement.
{"formula": "Sc5RhAl4", "space_group": "P4/mmm", "property": "relaxed structure and formation energy", "method": {"name": "r²SCAN", "program": "dft", "known_error": "On alloys and other crystals with few anions or none in our tests, it missed measured formation enthalpies by 0.05 eV per atom and volumes by 1.5% on average. Its competing phases and elements may have used any of our builds. Put on one zero, their energies agreed within 0.13 meV per atom in nine of ten, but about one magnetic run in fifty ended in another state."}, "notes": ["A learned potential took the relaxation's first steps, and DFT finished it. No distortion of lower symmetry was looked for, except any that an order of spins or orbitals brings, so the crystal may be unstable against one.", "The hull is built from a list of measured and predicted phases of these elements, in the same method. Most of those were relaxed by a learned potential and then loosely by DFT, which in a few left the potential's cell as it was.", "In our tests the cohesive energies of 22 transition metals missed by 0.4 eV per atom on average, and a compound carries its elements' errors in proportion.", "The states at the Fermi level are averaged over about 0.1 eV.", "A label such as Sc1 counts that element's sites, in the structure's order.", "The formation energy is relative to hcp Sc (ferromagnetic in r²SCAN, unlike the real metal; the moments lower that metal by about 40 meV per Sc atom), fcc Rh and fcc Al.", "Our list of phases has no other structure of this formula, so none was compared."], "structure": {"cell": {"a": 3.342, "c": 16.707}, "sites": [["Sc", "1a", 0, 0, 0], ["Sc", "2g", 0, 0, 0.205], ["Sc", "2g", 0, 0, 0.4097], ["Rh", "1d", 0.5, 0.5, 0.5], ["Al", "2h", 0.5, 0.5, 0.1025], ["Al", "2h", 0.5, 0.5, 0.3076]], "relaxed_in": "r²SCAN", "before_relaxation": {"source": "a calculated one from the Alexandria database", "space_group": "P4/mmm", "cell": {"a": 3.357, "c": 16.674}, "sites": [["Sc", "1a", 0, 0, 0], ["Sc", "2g", 0, 0, 0.2045], ["Sc", "2g", 0, 0, 0.4093], ["Rh", "1d", 0.5, 0.5, 0.5], ["Al", "2h", 0.5, 0.5, 0.1021], ["Al", "2h", 0.5, 0.5, 0.3069]]}}, "values": {"formation_energy_eV_per_atom": -0.592, "energy_above_hull_meV_per_atom": 26, "cohesive_energy_eV_per_atom": 4.59, "band_gap_eV": 0.0, "states_at_fermi_level_per_eV_per_atom": 0.43, "unenhanced_sommerfeld_coefficient_mJ_per_K2_per_mol_of_atoms": 1.01, "density_g_per_cm3": 3.88, "volume_Å3_per_atom": 18.66, "magnetic_order": "none", "dimensions_of_bonding": 3, "is_polar": false, "nearest_neighbours_Å": {"Sc–Rh": 2.8, "Sc–Al": 2.91}, "neighbours": {"Sc1": "8 Al at 2.92 Å and 6 Sc (4 at 3.34 and 2 at 3.42 Å)", "Sc2": "8 Al at 2.92 Å and 6 Sc (4 at 3.34 and 2 at 3.42 Å)", "Sc3": "4 Rh at 2.80 Å, 4 Al at 2.91 Å and 6 Sc (1 at 3.02, 4 at 3.34 and 1 at 3.42 Å)", "Rh": "8 Sc at 2.80 Å and 2 Al at 3.21 Å", "Al1": "8 Sc at 2.92 Å", "Al2": "8 Sc (4 at 2.91 and 4 at 2.92 Å) and 1 Rh at 3.21 Å"}, "shortest_distances_of_other_pairs_Å": {"Rh–Rh": 3.34, "Al–Al": 3.34}, "lowest_mixture_of_other_formulas": [{"formula": "Sc2Al", "space_group": "P6_3/mmc", "share_of_atoms": 0.5, "formation_energy_eV_per_atom": -0.376, "structure_is_from": "the Materials Project"}, {"formula": "Sc2RhAl3", "space_group": "P6_3/mmc", "share_of_atoms": 0.35, "formation_energy_eV_per_atom": -0.818, "structure_is_from": "OQMD"}, {"formula": "Sc6Rh5Al7", "space_group": "P6_3/mcm", "share_of_atoms": 0.15, "formation_energy_eV_per_atom": -0.96, "structure_is_by_analogy": true}], "energy_above_that_mixture_meV_per_atom": 26}, "notes_on_the_results": {"notes": ["The relaxed crystal is itself among the listed phases, one from Alexandria.", "No lower state came from starting with parallel or opposed spins."]}, "run_times": {"relaxation_and_ground_state": ["The learned potential PET-MAD, first guess at the structure, which DFT may not use (10 atoms): 13 s on 4 vCPUs (AMD EPYC).", "r²SCAN single point, 6 runs (10 atoms): from 10 s (256 k-points, light settings) to 18 s (256 k-points, spin-polarised, light settings) on 4 vCPUs (AMD EPYC), summing to 90 s.", "r²SCAN single point, 4 runs (20 atoms, 128 k-points, spin-polarised, light settings): 11 to 14 s each on 16 vCPUs (AMD EPYC), summing to 49 s.", "r²SCAN relaxation (10 atoms, 256 k-points, 4 steps): 10 s on 16 vCPUs (AMD EPYC).", "r²SCAN single point with band energies (10 atoms, 288 k-points, bands at 141 k-points): 11 s on 16 vCPUs (AMD EPYC).", "Together these used 26 vCPU-minutes."]}}